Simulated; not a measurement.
{"formula": "YIr2Ge2", "space_group": "I4/mmm", "property": "orbital make-up of the electronic states", "method": {"name": "r²SCAN, with Löwdin's projections of the states", "program": "our DFT code", "known_error": "In our tests on 61 crystals, our DFT code and VASP agreed within 0.05 eV on a centre and 1 point on a share nine times in ten, but another choice of orbitals often changes a share by 10 to 60% of itself, and typically moves a centre by 0.1 eV, or by 0.3 for an early metal's d and 0.7 for a metal's p."}, "notes": ["Our DFT code projects the states on free atoms' orbitals, made orthogonal by Löwdin's method, and our own script averages over energy, so counts and shares are approximate.", "A shell's centre is the mean energy of the middle 80% of its filled states, over all its element's atoms, and its marks are the means around their 10% and 90% points. Its count includes its share of the bonds, so a formally empty shell has one too.", "Energies are from the Fermi level, and states are counted down to −12 eV, or −17 for Y 4d, Ge 4s and Ge 4p. A shell may have gaps between its marks, so its centre is a mean and needn't be a level. Weight in a distant band can pull a mark far out, and the centre too.", "Densities of states are of both spins, and are converged to about 5%, except beside narrow peaks and in dips. Those at the Fermi level are averaged over about 0.1 eV, so beside a steep edge they take in its tail.", "The rest of the states lies in shells that aren't named, such as most elements' outer s, or in no orbital, as between the atoms. Most metals' empty p shells aren't projected on, so their neighbours' counts and shares take in part of that weight.", "The d shell of Y is wide enough to take in part of the neighbours' states, so its weight in the filled states and at the Fermi level can be too high.", "These states are calculated without spin–orbit coupling, which would split Ir 5d."], "structure": {"cell": {"a": 4.135, "c": 10.256}, "sites": [["Y", "2a", 0, 0, 0], ["Ir", "4d", 0, 0.5, 0.25], ["Ge", "4e", 0, 0, 0.3787]], "relaxed_in": "r²SCAN", "starting_structure": "a calculated one from the Alexandria database"}, "values": {"filled_shells": {"Y 4d": {"electrons_per_atom": 2.1, "centre_eV": -3.12, "lower_mark_eV": -8.7, "upper_mark_eV": -0.5}, "Ir 5d": {"electrons_per_atom": 8.1, "centre_eV": -3.53, "lower_mark_eV": -6.1, "upper_mark_eV": -1.5}, "Ge 4s": {"electrons_per_atom": 1.3, "centre_eV": -10.27, "lower_mark_eV": -11.9, "upper_mark_eV": -4.7}, "Ge 4p": {"electrons_per_atom": 2.9, "centre_eV": -4.68, "lower_mark_eV": -7.6, "upper_mark_eV": -1.7}}, "states_at_the_fermi_level_per_eV_per_atom": 0.34, "mean_states_per_eV_per_atom_in_ranges_from_the_fermi_level": {"−1.5 to 0 eV": 0.41, "−0.3 to 0 eV": 0.29, "0 to 0.3 eV": 0.32, "0 to 1.5 eV": 0.5}, "shares_at_the_fermi_level_percent": {"Ir 5d": 37, "Y 4d": 31, "Ge 4p": 20, "Ge 4s": 3, "the rest": 10}, "states_at_the_fermi_level_per_eV_per_atom_of_its_element": {"Y 4d": 0.52, "Ir 5d": 0.31, "Ge 4s": 0.023, "Ge 4p": 0.17}}, "ground_state": {"method": "r²SCAN", "program": "our DFT code", "energy_above_hull_meV_per_atom": 12, "magnetic_order": "none"}, "notes_on_the_results": {"notes": ["Within 1.5 eV of the Fermi level the density of states, per eV and atom and averaged over about 0.1 eV, is highest (0.87) at +1.05 eV. It stays above half of that from +0.53 to +1.38 eV. Within 1.5 eV of the Fermi level it is lowest (0.28) at −0.25 eV."]}, "run_times": {"this_property": ["Our DFT code, r²SCAN single point with density of states (5 atoms, 9×9×9 k-mesh, 17×17×17 k-mesh for the density of states): 27 s on 4 vCPUs (AMD EPYC)."]}}